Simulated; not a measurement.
{"formula": "Pd2MnSn", "space_group": "Fm-3m", "property": "relaxed structure and ground state", "method": {"name": "vdW-DF2", "program": "VASP 6.6.1", "in_general": "The crystal is relaxed with density functional theory in VASP, a plane-wave PAW code, using vdW-DF2, a nonlocal van der Waals functional, with spin. DFT starts from a learned potential's guess (PET-MAD or PET-OMat) where that lies near the starting structure, and from the starting structure too where the guess goes far. A few collinear magnetic orders are tried wherever a moment survives, and the relaxation keeps the starting symmetry unless such an order lowers it. All this is at 0 K, for perfectly ordered crystals, without zero-point energy, spin–orbit coupling or a Hubbard U. VASP gives the energies, forces and stresses, and our own optimiser moves the atoms and the cell, with the stress corrected for the finite cutoff.", "caveats": ["This functional's exchange is a GGA's, which makes a magnetic insulator's gap far too narrow, or closes it. In our test rev-vdW-DF2 gave NiCl₂ 1.0 eV, where HSE06 gave 4.2."]}, "notes": ["This functional's exchange is a GGA's, which makes a magnetic insulator's gap far too narrow, or closes it. In our test rev-vdW-DF2 gave NiCl₂ 1.0 eV, where HSE06 gave 4.2."], "values": {"volume_Å3_per_atom": 18.24, "density_g_per_cm3": 8.8, "formation_energy_eV_per_atom": -0.234, "band_gap_eV": 0.0, "magnetic_order": "ferromagnetic", "net_spin_moment_μB_per_formula_unit": 4.23, "largest_atomic_spin_moment_μB": 4.02}, "structure": {"cell": {"a": 6.633}, "sites": [["Pd", "8c", 0.25, 0.25, 0.25], ["Mn", "4a", 0, 0, 0], ["Sn", "4b", 0.5, 0.5, 0.5]], "relaxed_in": "vdW-DF2", "starting_structure": "a measured one from the Crystallography Open Database", "before_relaxation": {"space_group": "Fm-3m", "cell": {"a": 6.383}, "sites": [["Pd", "8c", 0.25, 0.25, 0.25], ["Mn", "4a", 0, 0, 0], ["Sn", "4b", 0.5, 0.5, 0.5]]}}, "measured": ["Measured at an unlisted temperature: a = 6.383 Å (Physica Status Solidi, Sectio A: Applied Research 3, 959, 1970; COD 1538726). The relaxed volume is 12.2% larger."], "notes_on_the_results": {"notes": ["Relaxed Pd₂MnSn: space group Fm-3m, 4 atoms in the primitive cell, 18.24 Å³ per atom, 8.80 g/cm³", "Neighbours: Pd has 4 Mn at 2.87 Å, 4 Sn at 2.87 Å and 6 Pd at 3.32 Å. Mn has 8 Pd at 2.87 Å and 6 Sn at 3.32 Å. Sn has 8 Pd at 2.87 Å and 6 Mn at 3.32 Å.", "Formation energy: −0.234 eV per atom, from fcc Pd (space group Fm-3m, ferromagnetic in vdW-DF2, unlike the real metal), antiferromagnetic γ-Mn (space group I4/mmm, not its usual form) and grey Sn (space group Fd-3m).", "Magnetism: ferromagnetic, with a net moment of 4.23 μB per formula unit (μ₀M = 0.676 T). The moments within atomic spheres, whose radii are about 0.4 of each atom's shortest bond and so grow with it, are Pd 0.09, Mn 4.02, Sn −0.03 μB.", "This is the lowest state found from five collinear starts. On the structure relaxed from parallel spins, rougher runs with fewer k-points give the states these energies in meV per Mn, by the share of Mn–Mn pairs that are opposed: parallel, 0; 2/3 at 4.69 Å and 1/3 at 6.63 Å, +13.5; 1/4 at 4.69 Å and half at 6.63 Å, +18.8; half at 4.69 Å and all at 6.63 Å, +20. With each relaxed and with the full k-points, the best other state of short period lies 21 meV per Mn higher. An order that turns over less often, as with two layers up and two down, or unevenly, as with one spin in four, lies closer to parallel spins, at +14.0 meV per Mn with the full k-points, but isn't counted as the best other state. The list leaves out further states, from +51 up.", "Band gap (vdW-DF2): none, so it is a metal. The density of states at the Fermi level, averaged over about 0.1 eV, is 0.51 per eV per atom. Its spin polarisation is 16%, in favour of the minority spin."]}, "run_times": {"this_calculation": ["VASP, vdW-DF2 single point, 7 runs (spin-polarised): from 49 s (4 atoms, 7×7×7 k-mesh, light settings) to 8.4 min (8 atoms, 864 k-points) on 16 vCPUs, summing to 19 min.", "VASP, vdW-DF2 single point, 3 runs (16 atoms, spin-polarised): from 4.0 min (128 k-points, light settings) to 13 min (432 k-points) on 32 vCPUs, summing to 23 min.", "The learned potential PET-OMat, finite-difference Hessian to precondition DFT's relaxation, 4 runs: from 8 s (4 atoms) to 12 s (8 atoms) on 4 vCPUs (AMD EPYC), summing to 39 s.", "VASP, vdW-DF2 relaxation, 3 runs (spin-polarised): from 1.7 min (4 atoms, 7×7×7 k-mesh, 3 steps) to 9.3 min (8 atoms, 196 k-points, 4 steps) on 16 vCPUs, summing to 16 min.", "VASP, vdW-DF2 relaxation (16 atoms, 432 k-points, spin-polarised, 3 steps): 30 min on 32 vCPUs (AMD EPYC).", "VASP, vdW-DF2 single point with band energies (4 atoms, 12×12×12 k-mesh, bands at 68 k-points, spin-polarised): 2.9 min on 16 vCPUs (AMD EPYC).", "Together these used 39 vCPU-hours."]}}